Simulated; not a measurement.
{"material": "amorphous Ta₈₀Ge₂₀ oxide", "family": "optical oxide films and glasses", "design": {"base": "Ta", "second": "Ge", "second_percent": 20, "third": null, "third_percent": 0, "fourth": null, "fourth_percent": 0}, "nominal_atomic_percent": {"Ge": 5.88, "O": 70.59, "Ta": 23.53}, "method": "One cell of this glass, which learned potentials quenched from the melt and DFT then relaxed. One cell's values scatter about the glass's. Springs kept the hot anions from pairing. So fast a quench leaves more disorder than a real glass has, and the composition may really crystallise or unmix. VASP then calculated the cells in r²SCAN+rVV10 at one k-point, without spin. A learned potential proposes how the ions follow a strain or a field, and directions in which it slides are pinned. That can leave one cell's modulus a fifth too high. The moduli are Voigt's averages, an upper bound. Neighbours are counted within 1.32 times the cation's usual distance to its three nearest anions, and their means are over the cations. The mean bond length averages each kind of bond's median. The formation energy is from the elements' crystals and molecules, with no correction. The electrons' responses are plain r²SCAN's. The spectrum is of independent electrons on a finer mesh, with the empty bands raised by HSE06's shift. Tauc's line is fitted where α is 30,000 to 200,000 per cm, and no gap is given where it ends well below the cells' lowest transitions. The index is at 633 nm, from ε∞ in a finite field, with that spectrum's dispersion.", "check_against_measurements": {"summary": "Against measurements on dense films and bulk glasses of oxides and oxynitrides, this method's mean error, and its root-mean-square error in a change, were: density 1% low and 5% (45 cases); Young's modulus 18% low and 21% (29 cases); index 1% high and 3% (34 cases); dielectric constant κ 3% low and 37% (76 cases); Tauc gap 13% low and 23% (31 cases, and 1 with no value). Over amorphous materials of all sorts, they were 1% high and 2% for 50 bond lengths, and 1% high and 13% for 53 coordination numbers. No formation energy or thermal conductivity was compared.", "properties": {"density": {"bar": "met", "least_change_taken_as_resolved": "12%"}, "Young's modulus": {"bar": "missed, with an error in a change of 21% (23% among films), against a bar of 11% and 64% for predicting no change", "least_change_taken_as_resolved": "26%"}, "refractive index": {"bar": "missed, with an error in a change of 4.1% among films, against a bar of 3.5% and 19% for predicting no change", "least_change_taken_as_resolved": "7%"}, "dielectric constant κ": {"bar": "missed, with an error in a change of 37% (45% among films), against a bar of 15% and 90% for predicting no change", "least_change_taken_as_resolved": "57%"}, "Tauc gap": {"bar": "missed, with an error in a change of 23%, against a bar of 9% and 39% for predicting no change", "least_change_taken_as_resolved": "26%"}, "mean bond length": {"bar": "missed, with an error in a change of 2.7% among films, against a bar of 2% and 22% for predicting no change", "least_change_taken_as_resolved": "4%"}, "mean coordination number": {"bar": "missed, with an error in a change of 13% (15% among films), against a bar of 10% and 69% for predicting no change", "least_change_taken_as_resolved": "17%"}}}, "atoms_in_the_cell": {"Ge": 6, "O": 72, "Ta": 24}, "density_g_per_cm3": 6.866, "youngs_modulus_gpa": 89.057, "mean_coordination": 5.467, "mean_bond_length_angstrom": 1.931, "formation_energy_ev_per_atom": -2.789, "static_dielectric_constant": 16.203, "refractive_index": 2.024, "tauc_gap_ev": 4.73, "bulk_modulus_gpa": 70.722, "shear_modulus_gpa": 34.515, "electronic_dielectric_constant": 3.939, "hse06_gap_between_levels_at_gamma_ev": 4.449, "failures": [], "structure_from_the_learned_potential": {"cubic_cell_side_angstrom": 11.407, "positions_angstrom": {"Ge": [[3.515, 7.972, 8.576], [0.694, 10.891, 5.088], [2.015, 7.119, 11.041], [6.372, 8.454, 7.704], [4.278, 1.183, 3.725], [0.855, 2.399, 0.446]], "O": [[6.237, 6.466, 2.842], [2.262, 5.287, 5.578], [10.475, 3.172, 2.671], [11.35, 4.042, 8.703], [5.247, 0.621, 11.28], [0.861, 11.201, 9.316], [5.984, 8.075, 6.026], [9.244, 5.233, 10.78], [5.729, 0.805, 4.644], [8.672, 4.959, 1.923], [10.775, 6.763, 1.066], [3.879, 3.125, 6.1], [0.319, 4.243, 0.687], [3.116, 1.287, 8.208], [10.77, 10.295, 6.059], [1.81, 10.021, 4.12], [8.135, 2.698, 0.182], [0.855, 8.523, 10.937], [6.983, 4.724, 9.894], [1.364, 0.66, 0.739], [1.777, 2.709, 10.335], [2.252, 2.927, 1.547], [0.004, 0.692, 4.009], [3.511, 7.677, 10.309], [2.543, 5.26, 11.139], [1.928, 8.534, 8.172], [2.107, 7.011, 1.426], [9.94, 6.597, 8.48], [9.292, 8.138, 10.564], [8.227, 11.343, 0.303], [10.377, 6.039, 3.762], [0.207, 9.029, 2.181], [10.72, 9.223, 8.379], [3.814, 5.17, 2.571], [6.789, 2.07, 6.97], [1.021, 4.951, 3.109], [5.717, 4.591, 7.356], [8.681, 8.628, 1.691], [3.291, 10.886, 10.439], [1.371, 0.113, 6.623], [1.341, 7.391, 4.035], [5.745, 0.109, 8.416], [0.983, 2.796, 6.449], [3.852, 8.252, 3.587], [5.22, 2.658, 9.342], [9.353, 2.651, 5.421], [8.198, 0.294, 6.092], [7.082, 7.157, 8.61], [10.819, 4.759, 5.997], [9.309, 11.318, 8.965], [2.662, 9.708, 1.128], [7.498, 9.76, 7.8], [8.654, 3.844, 7.827], [0.277, 7.199, 6.399], [6.144, 4.21, 1.469], [4.291, 0.036, 2.411], [7.202, 6.692, 0.266], [10.796, 10.38, 0.035], [5.664, 9.187, 0.814], [10.504, 1.492, 7.537], [8.317, 1.217, 3.485], [2.828, 4.359, 8.198], [4.867, 9.04, 8.389], [3.877, 6.658, 7.479], [4.975, 5.662, 4.891], [10.665, 1.84, 11.273], [4.517, 2.807, 3.193], [1.074, 6.385, 9.56], [6.548, 8.804, 3.4], [6.784, 3.494, 4.369], [7.723, 1.737, 9.247], [2.9, 1.032, 4.761]], "Ta": [[10.521, 5.186, 2.088], [6.764, 3.526, 8.429], [1.609, 4.386, 9.528], [8.566, 6.653, 9.748], [11.044, 11.087, 7.85], [5.512, 4.42, 3.204], [2.511, 1.853, 6.494], [1.29, 10.567, 11.063], [2.258, 4.788, 1.683], [1.947, 8.614, 2.831], [6.936, 7.977, 1.622], [4.515, 0.94, 9.461], [0.177, 7.624, 8.182], [7.693, 4.46, 0.337], [3.926, 5.015, 6.517], [0.539, 5.898, 4.956], [4.391, 10.601, 0.748], [7.653, 0.247, 7.88], [7.253, 1.773, 5.11], [9.991, 1.896, 3.849], [8.981, 1.139, 10.719], [10.374, 8.642, 0.741], [5.421, 7.608, 4.292], [10.38, 3.389, 7.201]]}}, "structure_relaxed_by_dft": {"cubic_cell_side_angstrom": 11.278, "positions_angstrom": {"Ge": [[3.387, 7.983, 8.417], [0.739, 10.692, 5.077], [1.951, 7.108, 10.872], [6.269, 8.356, 7.673], [4.278, 1.143, 3.707], [0.731, 2.413, 0.61]], "O": [[6.266, 6.382, 2.927], [2.186, 5.339, 5.419], [10.776, 2.899, 2.208], [11.208, 3.928, 8.627], [5.29, 0.653, 11.176], [0.886, 11.027, 9.254], [5.969, 7.887, 6.007], [9.279, 5.222, 11.133], [5.774, 0.762, 4.543], [8.622, 4.407, 2.093], [10.635, 6.917, 1.195], [3.844, 3.102, 5.987], [0.447, 4.371, 0.419], [3.077, 1.362, 8.168], [10.726, 10.013, 6.029], [1.923, 9.933, 4.1], [7.999, 2.458, 0.212], [0.749, 8.504, 10.764], [7.245, 4.657, 9.797], [1.216, 0.668, 0.933], [1.793, 2.617, 10.337], [2.227, 2.96, 1.594], [11.265, 0.596, 3.998], [3.407, 7.779, 10.16], [2.691, 5.279, 10.957], [1.786, 8.452, 7.954], [2.053, 6.991, 1.383], [9.753, 6.39, 8.542], [9.071, 8.053, 10.535], [8.041, 11.033, 0.338], [10.106, 5.795, 3.593], [0.318, 9.335, 1.921], [10.468, 9.044, 8.349], [3.821, 5.214, 2.571], [6.762, 2.052, 6.839], [0.942, 5.016, 2.908], [5.62, 4.584, 7.334], [8.585, 8.619, 1.847], [3.228, 10.912, 10.406], [1.39, 0.09, 6.599], [0.897, 7.511, 3.854], [5.67, 0.181, 8.323], [0.943, 2.749, 6.282], [3.666, 8.0, 3.609], [5.241, 2.734, 9.326], [9.371, 2.63, 5.167], [8.193, 0.267, 5.97], [6.945, 7.126, 8.704], [10.697, 4.711, 5.901], [9.193, 11.092, 8.858], [2.701, 9.573, 1.079], [7.402, 9.649, 7.677], [8.566, 3.802, 7.595], [0.068, 7.106, 6.273], [6.001, 4.117, 1.455], [4.279, 11.266, 2.407], [7.143, 6.521, 0.41], [10.517, 10.462, 11.158], [5.646, 9.029, 0.716], [10.355, 1.396, 7.413], [8.334, 1.192, 3.283], [2.713, 4.281, 8.093], [4.742, 9.049, 8.201], [3.799, 6.624, 7.406], [4.919, 5.547, 4.88], [10.525, 1.895, 11.018], [4.433, 2.784, 3.204], [1.022, 6.31, 9.468], [6.292, 8.772, 3.354], [6.772, 3.449, 4.326], [7.729, 1.69, 9.139], [2.918, 0.962, 4.753]], "Ta": [[10.374, 5.142, 1.776], [6.744, 3.492, 8.276], [1.564, 4.278, 9.537], [8.389, 6.466, 9.809], [10.945, 10.875, 7.815], [5.467, 4.366, 3.24], [2.489, 1.828, 6.437], [1.262, 10.482, 11.079], [2.326, 4.814, 1.6], [1.906, 8.569, 2.76], [6.87, 7.902, 1.676], [4.485, 1.032, 9.415], [0.067, 7.471, 8.067], [7.624, 4.205, 0.473], [3.759, 4.969, 6.459], [0.38, 5.875, 4.749], [4.424, 10.484, 0.724], [7.574, 0.263, 7.758], [7.327, 1.715, 4.961], [10.019, 1.882, 3.586], [8.938, 0.892, 10.618], [10.146, 8.737, 0.718], [5.307, 7.482, 4.299], [10.316, 3.303, 7.074]]}}, "run_times": ["melt and quench on the learned potential PET-MAD-S 1.6 (with VASP's single points, to correct its pressure), 6 runs (102 atoms): 5,708 to 9,887 s each on 4 vCPUs (AMD EPYC, Intel Xeon).", "r²SCAN+rVV10 relaxation in VASP, 6 runs (102 atoms): 984 to 4,924 s each on 16 vCPUs (AMD EPYC).", "r²SCAN response to a field in VASP, 4 runs (102 atoms): 1,387 to 3,845 s each on 16 vCPUs (AMD EPYC).", "r²SCAN+rVV10 force constants in VASP, 4 runs (102 atoms): 869 to 1,437 s each on 16 vCPUs (AMD EPYC, Intel Xeon).", "r²SCAN+rVV10 elastic constants in VASP, 6 runs (102 atoms): 1,395 to 2,685 s each on 16 vCPUs (AMD EPYC, Intel Xeon).", "HSE06 levels in VASP, 4 runs (102 atoms): 336 to 405 s each on 16 vCPUs (AMD EPYC).", "r²SCAN optical spectrum in VASP, 4 runs (102 atoms): 515 to 1,138 s each on 16 vCPUs (AMD EPYC, Intel Xeon)."]}